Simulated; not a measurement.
{"step": "SiCl4* → SiCl3* + Cl*", "covered_by": "(Cp)*, 3 in the cell, or 1.9 a nm²", "abbreviations": {"Cp": "cyclopentadienyl, C5H5"}, "face": "CoSi(100)", "about": "Part of a network of reactions for the thermal atomic layer deposition of CoSi on itself. The slab was cut from the crystal at rev-vdW-DF2's lattice (a = 4.419 Å), and is 7.5 Å thick, with its lowest 50% of atoms held and Co and Si outermost. In rev-vdW-DF2 it had the lowest surface energy, by only 1 to 3%, of 29 endings of 6 low-index faces that aren't polar, each in its smallest cell, at chemical potentials midway between those of the film's equilibria with its two neighbouring solids. In rev-vdW-DF2's tests of this slab with Cl, CO and an adatom, a finer k-mesh than the energies' moved an energy of adsorption by up to 0.008 eV (0.5%), a wider cell (where the site was the same) by 0.005 eV (0.3%), and more held layers by 0.01 eV (0.7%), where the percentages are of those energies' mean size. The clean slab has no moment in rev-vdW-DF2, but r²SCAN+rVV10 has a magnetic state that is 20 meV an atom lower, which isn't used.", "method": "Plane-wave PAW DFT in our DFT code. rev-vdW-DF2 made the structures and vibrations, from starts that learned potentials proposed, and r²SCAN+rVV10, optB88-vdW and RPBE are single points on those structures. optB88-vdW is close kin to rev-vdW-DF2, so their agreement shows little. RPBE has no dispersion, so it binds large fragments too weakly, to the slab and to each other. A star marks what is adsorbed. Energies are electronic, with no zero-point energy unless they say so. PET-MAD ran with D3 dispersion. The slab is Co64Si64, with its lowest 64 atoms held, in a cell of 1.56 nm² by 25 Å, with a dipole correction. Its k-mesh is 2×2 shifted for structures and 2×2 shifted for energies, which are extrapolated from a Gaussian smearing of 0.2 eV. Each energy had a search for lower electronic states. rev-vdW-DF2's also tested for a magnet, and the other methods have spin only where it found one. In a bond or a structure the slab's atoms are marked (s) and the layer's (l), and z is from the slab's highest atom under the layer alone. Atoms count as bonded within 1.22 times the sum of their covalent radii plus 0.1 Å, and hollows of different stacking aren't told apart. Wavenumbers are with the slab held still, so by the reduced mass the stretch of a bond to one of its atoms is too low, by up to about half where that atom is much the lighter. The layer is held still too, so the stretch of a heavy atom's bond to one of its light atoms can be several times too low. The layer's copies are spectators, and whatever the equation names is added to them. Every structure has that same count, which stay whole on the slab but are arranged anew, and its energy is taken against the layer alone, as its own search arranged it, which needn't be the lowest way. What is added can squeeze the spectators into the rest of a small cell, which can cost more than on a wide face at this coverage. Only a metal atom that is added, bare or in a complex, may bond to spectators, and not if one of its ligands is their like. Any other bond to one counts as another species, and so as another step. Whether such a layer would form, or last at a process's temperature, isn't tested here. Each reactant and product is at its lowest found, in a cell of its own with the whole layer. But SiCl4* was sought by landing the free molecule, so a lower form may lie behind a barrier. A path may pass through such a form, and the values still count from the given one.", "the_layer_alone_in_rev-vdW-DF2": {"copies_by_their_bonds": {"C to 1 Co (×2); C to 1 Si": 3}}, "search": "The learned potential PET-MAD began 18 scans and 40 guesses with the bonds half made, tried tops in 48 further arrangements of the spectators, and refined the lowest. DFT tried 3 of its lowest paths, and a lower one may exist. Moves between sites, of the spectators too, are taken to be faster than the step.", "known_errors": ["Against 15 barriers of small molecules on Ru, Rh, Ir and NiAl, derived from measurements (three are those of functionals that match molecular beams, one of them RPBE), the mean absolute error was 0.41 eV (46% of the mean size) in rev-vdW-DF2, 0.50 (55%) in r²SCAN+rVV10, 0.35 (39%) in optB88-vdW and 0.16 (18%) in RPBE. On average rev-vdW-DF2 put the 7 from the gas 0.56 eV (77%) too low, the 5 splittings on the surface 0.29 eV (31%) too low and the 3 recombinations 0.28 eV (22%) too high. In rev-vdW-DF2, 29 differences between them of over 0.2 eV (0.87 on average) were 58% off, and 86% had the right sign. So rev-vdW-DF2 missed our pass mark (0.2 eV and 25%, with differences under 50% off and 85% right in sign). RPBE met it. Trends between faces are barely tested. No measured case had a halogen, a precursor or a large ligand, or was on Mo or a silicide.", "That check is of clean faces. Among spectators only two values were checked, water's binding among O on Ru and CO's barrier to burning among O on Rh (with 0.44 of a layer, against the measured 0.5), and the mean absolute error was 0.18 eV (20% of the mean size) in rev-vdW-DF2, 0.33 (37%) in r²SCAN+rVV10, 0.18 (21%) in optB88-vdW and 0.27 (30%) in RPBE. These are too few for a pass.", "A lower arrangement may exist. A fragment that is no step's reactant has seldom had such a start.", "Of 161 random states and tops on covered faces, a search twice as long from another seed found one lower by over 0.1 eV for 29 (18%), by 1.12 eV at most, and only a higher one for 25. It found one for 1 of the 2 that had none.", "In 14 random cases with no spin in the narrower cells, VASP's r²SCAN+rVV10 gave the saddles' heights over their two ends within 0.008 eV of this program's on average (1.0% of their mean size), and 0.04 eV at worst."], "outcome": "The top is a saddle that was converged on DFT's forces, with a negative curvature along its mode. DFT relaxations from its two sides gave the structures before and after it. Those could stop at 0.05 eV/Å, so either may be a shelf and no true minimum. It's the highest point of a path of several stages, not all of which DFT followed. The reactants are still whole on both sides of this saddle, so it only changes how they're bound. A further search went on from there towards the products, and its top lies 0.93 eV lower in rev-vdW-DF2.", "top_above_the_reactants_eV": {"covered": {"rev-vdW-DF2": 0.36, "r²SCAN+rVV10": 0.43, "optB88-vdW": 0.4, "RPBE": 0.66, "range": "0.30 eV, 65% of their mean size (0.07 eV without RPBE)"}, "clean": {"rev-vdW-DF2": 0.52, "r²SCAN+rVV10": 0.64, "optB88-vdW": 0.57, "RPBE": 0.82}}, "top_above_the_free_molecule_eV": {"covered": {"rev-vdW-DF2": -0.34, "r²SCAN+rVV10": -0.35, "optB88-vdW": -0.44, "RPBE": 1.0, "range": "1.44 eV, 270% of their mean size (0.10 eV without RPBE)", "signs": "differ, but only by RPBE's"}, "clean": {"rev-vdW-DF2": -0.11, "r²SCAN+rVV10": -0.1, "optB88-vdW": -0.15, "RPBE": 1.08}}, "rise_of_the_top_from_the_clean_face_eV": {"rev-vdW-DF2": -0.23, "r²SCAN+rVV10": -0.25, "optB88-vdW": -0.29, "RPBE": -0.07, "range": "0.22 eV, 105% of their mean size (0.06 eV without RPBE)", "signs": "agree"}, "rates": {"about": "By transition-state theory, at kT/h over the highest in free energy of the top and the two sides, with no tunnelling, diffusion or count of equivalent paths. Where two fragments meet, a constant is per site, and is to be multiplied by both coverages. The adsorbate's atoms vibrate harmonically on a rigid slab, with imaginary modes and those under 50 cm⁻¹ raised to that, which understates the entropy of what is loosely bound. They leave out the layer's own vibrations and the entropy of its arrangements. The products apart have no energy here, so no rise to them is counted.", "°C": [200, 300, 400], "forward": {"rev-vdW-DF2_zero_point_change_to_the_top_eV": -0.03, "rev-vdW-DF2_prefactor_over_the_top_at_300_°C_per_s": "2.2e+12", "log10_rate_constant_per_s": {"rev-vdW-DF2": [8.8, 9.5, 9.9], "r²SCAN+rVV10": [8.0, 8.8, 9.4], "optB88-vdW": [8.4, 9.1, 9.6], "RPBE": [5.6, 6.8, 7.7], "range": [3.2, 2.7, 2.2], "range_without_RPBE": [0.8, 0.7, 0.5]}}, "from_the_gas": {"about": "Of an ideal gas that is trapped at every collision, and then either leaves or takes this step, on 15 sites a nm². It assumes a free way to where the path begins, which may be a ready hole in the layer, so the real chance may be orders of magnitude lower.", "collisions_per_site_and_s_at_10_Pa": [6200.0, 5600.0, 5200.0], "log10_chance_per_collision_if_the_way_in_is_free": {"rev-vdW-DF2": [-0.4, -0.7, -1.0], "r²SCAN+rVV10": [-0.4, -0.7, -0.9], "optB88-vdW": [-0.1, -0.2, -0.4], "RPBE": [-14.5, -12.5, -11.0], "range": [14.4, 12.3, 10.6], "range_without_RPBE": [0.3, 0.5, 0.6]}}}, "in_rev-vdW-DF2": {"apart": {"SiCl4*": "Cl to 1 Co", "Cl*": "Cl to 1 Co"}, "along_the_path": {"before": {"eV_against_the_top_on_the_structures_mesh": -0.28, "parting_Cl1–Si2_Å": 2.03, "bonded": "Cl to 1 Co"}, "top": {"eV_against_the_top_on_the_structures_mesh": 0.0, "parting_Cl1–Si2_Å": 2.17, "bonded": "Cl to 1 Co (×2)"}, "after": {"eV_against_the_top_on_the_structures_mesh": -1.06, "parting_Cl1–Si2_Å": 2.42, "bonded": "Cl to 1 Co (×2); Si to 1 Si"}}, "at_the_top": {"bonds_to_the_slab_Å": {"Cl1–Co(s)": [2.4], "Cl3–Co(s)": [2.42]}, "own_bonds_Å": {"Cl1–Si2": 2.17, "Si2–Cl3": 2.13, "Si2–Cl4": 2.06, "Si2–Cl5": 2.06}, "bader_charge_e": -0.23, "bader_charges_e": {"Cl1": -0.68, "Si2": 2.56, "Cl3": -0.69, "Cl4": -0.71, "Cl5": -0.71}, "work_function_eV": {"the_layer_alone": 4.33, "with_it": 4.39}, "wavenumbers_cm-1": "126i 25 50 55 77 86 118 137 151 183 200 249 446 490 544", "to_the_nearest_spectators_Å": ["Cl4–H(l) 2.55", "Cl1–H(l) 2.66", "Cl1–H(l) 3.94"], "structure_Å": "Cl1 0.00 0.00 2.27; Si2 1.16 -1.70 2.98; Cl3 3.04 -2.37 2.23; Cl4 0.01 -3.38 3.26; Cl5 1.69 -0.99 4.84; Co(s) -0.38 0.15 -0.09; Co(s) 2.75 -2.93 -0.10; H(l) -2.28 -2.81 2.29; H(l) 1.66 2.07 2.06; H(l) -2.25 3.23 2.31"}}, "notes": ["Some of the clean face's values are from a cell of another width.", "In RPBE the reactant lies above the free molecule at this structure, so barriers and rates from that state mean little there."], "doubts": ["The barrier to getting through the layer from the gas has no estimate here, and may be what limits this step."], "run_times": ["a search for a fragment's layers with the learned potential PET-MAD (228 atoms): 5,561 s on 16 vCPUs (AMD EPYC).", "anneals by molecular dynamics, and relaxations with a learned potential, and not DFT (158 atoms): 165 s on one shared H100.", "relaxations with a learned potential, and not DFT (158 atoms): 2 s on one shared H100.", "rev-vdW-DF2 relaxation of a slab in our DFT code, 4 runs (158 atoms): 248 to 273 s each on 16 vCPUs (AMD EPYC).", "rev-vdW-DF2 single point on a slab in our DFT code, with a search for lower electronic states, 3 runs (158 to 163 atoms): 77 to 3,069 s each on 16 vCPUs (AMD EPYC).", "a search for a fragment's poses with the learned potential PET-MAD (133 atoms): 698 s on 16 vCPUs (AMD EPYC).", "a search for a step's saddles with the learned potential PET-MAD, 3 runs (133 to 163 atoms): 2,093 to 5,520 s each on 16 vCPUs (AMD EPYC, Intel Xeon).", "a search for a fragment's poses among spectators with the learned potential PET-MAD (163 atoms): 677 s on 16 vCPUs (Intel Xeon).", "rev-vdW-DF2 search for a saddle and its ends in our DFT code, with the learned potential PET-MAD choosing the steps, 2 runs (163 atoms): 1,408 to 1,503 s each on 16 vCPUs (AMD EPYC, Intel Xeon).", "r²SCAN+rVV10 single point on a slab in our DFT code, with a search for lower electronic states, 2 runs (158 to 163 atoms): 296 to 597 s each on 16 vCPUs (AMD EPYC, Intel Xeon).", "optB88-vdW single point on a slab in our DFT code, with a search for lower electronic states, 2 runs (158 to 163 atoms): 50 to 69 s each on 16 vCPUs (AMD EPYC).", "RPBE single point on a slab in our DFT code, with a search for lower electronic states, 2 runs (158 to 163 atoms): 49 to 68 s each on 16 vCPUs (AMD EPYC, Intel Xeon).", "rev-vdW-DF2 force constants of an adsorbate by finite differences in our DFT code (163 atoms): 1,147 s on 16 vCPUs (AMD EPYC)."]}